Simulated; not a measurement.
{"formula": "Cs2PaSeI5", "space_group": "I4mm", "property": "band gap", "method": {"name": "HSE06, without phonons or spin–orbit coupling, but for the values that name the coupling", "program": "dft", "known_error": "In our three tests on gaps that end in an empty f level, HSE06 without spin–orbit coupling lay 0 to 1.1 eV above the measured optical gap."}, "notes": ["The change that spin–orbit coupling makes to the gap is from HSE06 made self-consistent with it.", "Coordinates of k are in the reciprocal axes of the conventional cell.", "The remaining notes are on the crystal's structure and ground state.", "Few compounds of Pa have been made, so a missing competing phase is likelier than usual."], "values": {"band_gap_eV": 2.61, "gap_type": "indirect", "valence_top_at": "Γ", "conduction_bottom_at": "zone-boundary point k = (0.5, 0, 0.5)", "least_direct_gap_eV": 2.67, "least_direct_gap_at": "Γ", "band_gap_with_spin_orbit_eV": 2.29, "least_direct_gap_with_spin_orbit_eV": 2.39}, "structure": {"cell": {"a": 8.256, "c": 11.571}, "sites": [["Cs", "4b", 0, 0.5, 0], ["Pa", "2a", 0, 0, 0.234], ["Se", "2a", 0, 0, 0.0142], ["I", "2a", 0, 0, 0.4961], ["I", "8c", 0.2438, 0.2438, 0.7513]], "relaxed_in": "r²SCAN+rVV10", "starting_structure": "a calculated one from the Alexandria database"}, "ground_state": {"method": "r²SCAN+rVV10", "program": "dft", "energy_above_hull_meV_per_atom": 18, "band_gap_eV": 1.62, "band_gap_with_spin_orbit_eV": 1.35, "magnetic_order": "none"}, "run_times": {"this_property": ["HSE06 single point with band energies, 2 runs (9 atoms): 41 s (2×2×2 k-mesh, bands at 2 k-points) and 2.3 min (3×3×3 k-mesh, bands at 4 k-points) on 16 vCPUs (Intel Xeon).", "HSE06+SOC single point with band energies (9 atoms, 2×2×2 k-mesh, bands at 2 k-points): 4.9 min on 16 vCPUs (Intel Xeon).", "Together these used 2.1 vCPU-hours."]}}